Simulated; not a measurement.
{"step": "Mo(CH2CHCHCH2)3* → Mo(CH2CHCHCH2)2(CH2CHCHCH)* + H*", "covered_by": "NH*, 16 in the cell, or 9.1 a nm²", "face": "Mo(110)", "about": "Part of a network of reactions for the thermal atomic layer deposition of Mo on itself. The slab was cut from the crystal at rev-vdW-DF2's lattice (a = 3.149 Å), and is 6.7 Å thick, with its lowest 50% of atoms held. In rev-vdW-DF2's tests of this slab with Cl, CO and an adatom, a finer k-mesh than the energies' moved an energy of adsorption by up to 0.03 eV (1.5%), a wider cell (where the site was the same) by 0.02 eV (0.8%), and more held layers by 0.02 eV (0.9%), where the percentages are of those energies' mean size. ", "method": "Plane-wave PAW DFT in our DFT code. rev-vdW-DF2 made the structures and vibrations, from starts that learned potentials proposed, and r²SCAN+rVV10, optB88-vdW and RPBE are single points on those structures. optB88-vdW is close kin to rev-vdW-DF2, so their agreement shows little. RPBE has no dispersion, so it binds large fragments too weakly, to the slab and to each other. A star marks what is adsorbed. Energies are electronic, with no zero-point energy unless they say so. PET-MAD ran with D3 dispersion. The slab is Mo100, with its lowest 50 atoms held, in a cell of 1.75 nm² by 27.5 Å, with a dipole correction. Its k-mesh is 2×2 shifted for structures and 3×3 for energies, which are extrapolated from a Gaussian smearing of 0.2 eV. Each energy had a search for lower electronic states. rev-vdW-DF2's also tested for a magnet, and the other methods have spin only where it found one. In a bond or a structure the slab's atoms are marked (s) and the layer's (l), and z is from the slab's highest atom under the layer alone. Atoms count as bonded within 1.22 times the sum of their covalent radii plus 0.1 Å, and hollows of different stacking aren't told apart. Wavenumbers are with the slab held still, so by the reduced mass the stretch of a bond to one of its atoms is too low, by up to about half where that atom is much the lighter. The layer is held still too, so the stretch of a heavy atom's bond to one of its light atoms can be several times too low. The layer's copies are spectators, and whatever the equation names is added to them. Every structure has that same count, which stay whole on the slab but are arranged anew, and its energy is taken against the layer alone, as its own search arranged it, which needn't be the lowest way. What is added can squeeze the spectators into the rest of a small cell, which can cost more than on a wide face at this coverage. Only a metal atom that is added, bare or in a complex, may bond to spectators, and not if one of its ligands is their like. Any other bond to one counts as another species, and so as another step. Whether such a layer would form, or last at a process's temperature, isn't tested here. Each reactant and product is at its lowest found, in a cell of its own with the whole layer. But Mo(CH2CHCHCH2)3* was sought by landing the free molecule, so a lower form may lie behind a barrier. A path may pass through such a form, and the values still count from the given one.", "the_layer_alone_in_rev-vdW-DF2": {"copies_by_their_bonds": {"N to 3 Mo": 11, "N to 4 Mo": 5}}, "search": "The learned potential PET-MAD began 18 scans and 40 guesses with the bonds half made, tried tops in 128 further arrangements of the spectators, and refined the lowest. A further search put DFT's top on the clean face among the spectators. Another search began from a low pose of Mo(CH2CHCHCH2)3* that DFT had relaxed. DFT tried only the lowest few paths, and a lower one may exist. Moves between sites, of the spectators too, are taken to be faster than the step.", "known_errors": ["Against 15 barriers of small molecules on Ru, Rh, Ir and NiAl, derived from measurements (three are those of functionals that match molecular beams, one of them RPBE), the mean absolute error was 0.41 eV (46% of the mean size) in rev-vdW-DF2, 0.50 (55%) in r²SCAN+rVV10, 0.35 (39%) in optB88-vdW and 0.16 (18%) in RPBE. On average rev-vdW-DF2 put the 7 from the gas 0.56 eV (77%) too low, the 5 splittings on the surface 0.29 eV (31%) too low and the 3 recombinations 0.28 eV (22%) too high. In rev-vdW-DF2, 29 differences between them of over 0.2 eV (0.87 on average) were 58% off, and 86% had the right sign. So rev-vdW-DF2 missed our pass mark (0.2 eV and 25%, with differences under 50% off and 85% right in sign). RPBE met it. Trends between faces are barely tested. No measured case had a halogen, a precursor or a large ligand, or was on Mo or a silicide.", "In all 26 whole reactions that were checked against tabulated enthalpies (of metal halides, carbonyls and RuO₄), all four methods put the way from the gaseous precursor to the film too far uphill, by a mean 1.6 to 1.9 eV a molecule (47% to 57% of the mean size). Their spread doesn't show this error, and how it's shared among the steps is unknown.", "That check is of clean faces. Among spectators only two values were checked, water's binding among O on Ru and CO's barrier to burning among O on Rh (with 0.44 of a layer, against the measured 0.5), and the mean absolute error was 0.18 eV (20% of the mean size) in rev-vdW-DF2, 0.33 (37%) in r²SCAN+rVV10, 0.18 (21%) in optB88-vdW and 0.27 (30%) in RPBE. These are too few for a pass.", "A lower arrangement may exist. A fragment that is no step's reactant has seldom had such a start.", "Of 161 random states and tops on covered faces, a search twice as long from another seed found one lower by over 0.1 eV for 29 (18%), by 1.12 eV at most, and only a higher one for 25. It found one for 1 of the 2 that had none.", "In 14 random cases with no spin in the narrower cells, VASP's r²SCAN+rVV10 gave the saddles' heights over their two ends within 0.008 eV of this program's on average (1.0% of their mean size), and 0.04 eV at worst."], "outcome": "The top is a saddle that was converged on DFT's forces, with a negative curvature along its mode. DFT relaxations from its two sides gave the structures before and after it. Those could stop at 0.05 eV/Å, so either may be a shelf and no true minimum.", "top_above_the_reactants_eV": {"covered": {"rev-vdW-DF2": 0.99, "r²SCAN+rVV10": 0.97, "optB88-vdW": 0.99, "RPBE": 1.28, "range": "0.31 eV, 29% of their mean size (0.02 eV without RPBE)"}}, "top_above_the_free_molecule_eV": {"covered": {"r²SCAN+rVV10": -0.81, "optB88-vdW": -0.41, "RPBE": 1.93, "signs": "differ, but only by RPBE's"}}, "rates": {"about": "By transition-state theory, at kT/h over the highest in free energy of the top and the two sides, with no tunnelling, diffusion or count of equivalent paths. Where two fragments meet, a constant is per site, and is to be multiplied by both coverages. The adsorbate's atoms vibrate harmonically on a rigid slab, with imaginary modes and those under 50 cm⁻¹ raised to that, which understates the entropy of what is loosely bound. They leave out the layer's own vibrations and the entropy of its arrangements. The products apart have no energy here, so no rise to them is counted.", "°C": [200, 300, 400], "forward": {"rev-vdW-DF2_zero_point_change_to_the_top_eV": -0.18, "rev-vdW-DF2_prefactor_over_the_top_at_300_°C_per_s": "4.7e+12", "log10_rate_constant_per_s": {"rev-vdW-DF2": [4.0, 5.6, 6.7], "r²SCAN+rVV10": [4.2, 5.7, 6.8], "optB88-vdW": [4.0, 5.6, 6.7], "RPBE": [0.9, 3.0, 4.5], "range": [3.3, 2.7, 2.3], "range_without_RPBE": [0.2, 0.1, 0.1]}}, "from_the_gas": {"about": "Of an ideal gas that is trapped at every collision, and then either leaves or takes this step, on 15 sites a nm². It assumes a free way to where the path begins, which may be a ready hole in the layer, so the real chance may be orders of magnitude lower.", "collisions_per_site_and_s_at_10_Pa": [5000.0, 4600.0, 4200.0], "log10_chance_per_collision_if_the_way_in_is_free": {"rev-vdW-DF2": [0.0, 0.0, -0.1], "r²SCAN+rVV10": [0.0, 0.0, 0.0], "optB88-vdW": [0.0, 0.0, -0.2], "RPBE": [-22.9, -19.7, -17.3], "range": [22.9, 19.7, 17.3], "range_without_RPBE": [0.0, 0.0, 0.2]}}}, "in_rev-vdW-DF2": {"apart": {"Mo(CH2CHCHCH2)3*": "C to 2 Mo (×2); C to 1 Mo; C to 3 Mo"}, "along_the_path": {"before": {"eV_against_the_top_on_the_structures_mesh": -0.94, "parting_C19–H20_Å": 1.09, "bonded": "C to 2 Mo (×2); H to 1 Mo; C to 1 Mo (×2)"}, "top": {"eV_against_the_top_on_the_structures_mesh": 0.0, "parting_C19–H20_Å": 1.61, "bonded": "C to 3 Mo; C to 1 Mo (×2); C to 2 Mo; H to 1 Mo"}, "after": {"eV_against_the_top_on_the_structures_mesh": -0.41, "parting_C19–H20_Å": 2.43, "bonded": "C to 3 Mo; C to 1 Mo (×2); C to 2 Mo; H to 1 Mo"}}, "at_the_top": {"bonds_to_the_slab_Å": {"C12–Mo(s)": [2.31, 2.42, 2.69], "C15–Mo(s)": [2.15], "C17–Mo(s)": [2.44, 2.63], "C19–Mo(s)": [2.36], "H20–Mo(s)": [1.93]}, "own_bonds_Å": {"Mo1–C2": 2.31, "Mo1–C5": 2.28, "C2–C5": 1.42, "Mo1–C7": 2.29, "C5–C7": 1.41, "Mo1–C9": 2.3, "C7–C9": 1.43, "C12–C15": 1.47, "C15–C17": 1.47, "Mo1–C19": 2.19, "C17–C19": 1.43, "Mo1–C22": 2.27, "Mo1–C25": 2.19, "C22–C25": 1.42, "Mo1–C27": 2.18, "C25–C27": 1.44, "Mo1–C29": 2.34, "C27–C29": 1.42}, "bader_charge_e": -1.41, "bader_charges_e": {"Mo1": 1.32, "C2": -0.22, "C5": -0.1, "C7": -0.12, "C9": -0.24, "C12": -0.39, "C15": -0.2, "C17": -0.22, "C19": -0.4, "C22": -0.16, "C25": -0.14, "C27": -0.14, "C29": -0.23}, "work_function_eV": {"the_layer_alone": 3.08, "with_it": 3.6}, "wavenumbers_cm-1": "830i 44 53 70 80 112 130 147 169 210 219 244 251 278 294 309 315 328 343 362 379 384 438 454 469 470 476 531 536 572 608 619 652 673 688 695 703 751 773 782 785 796 827 839 877 882 903 907 928 935 947 975 980 1016 1044 1048 1072 1099 1136 1140 1158 1171 1177 1208 1216 1272 1282 1292 1330 1360 1404 1430 1443 1447 1457 1474 2764 2860 2925 2952 2985 2989 2992 3001 3004 3024 3039 3046 3061 3068 3073 3079 3087", "to_the_nearest_spectators_Å": ["H10–H(l) 1.80", "H3–H(l) 2.02", "H31–H(l) 2.04"], "structure_Å": "Mo1 0.00 0.00 3.66; C2 2.29 0.27 3.77; H3 2.73 1.26 3.63; H4 2.71 -0.51 3.12; C5 1.81 -0.06 5.06; H6 1.88 0.66 5.88; C7 1.06 -1.24 5.26; H8 0.59 -1.42 6.23; C9 0.82 -2.09 4.13; H10 1.67 -2.32 3.48; H11 0.16 -2.95 4.29; C12 0.31 4.73 1.73; H13 0.37 5.74 2.17; H14 1.20 4.14 2.04; C15 -0.97 4.06 1.99; H16 -1.73 4.56 2.59; C17 -1.01 2.58 1.94; H18 -2.03 2.19 2.13; C19 0.08 1.75 2.35; H20 0.53 0.45 1.51; H21 1.04 2.28 2.43; C22 -0.55 1.62 5.15; H23 -0.23 1.33 6.16; H24 -0.33 2.67 4.90; C25 -1.70 1.00 4.59; H26 -2.41 1.52 3.93; C27 -1.80 -0.42 4.83; H28 -1.62 -0.86 5.81; C29 -2.02 -1.18 3.65; H30 -2.03 -2.27 3.72; H31 -2.67 -0.74 2.89; Mo(s) -0.90 4.16 -0.16; Mo(s) 0.62 6.79 0.02; Mo(s) 1.80 4.19 -0.10; Mo(s) 0.04 1.55 -0.01; H(l) 2.59 -2.29 1.93; H(l) 4.04 0.82 2.15; H(l) -3.95 0.72 2.23"}}, "notes": ["Mo(CH2CHCHCH2)3* is bound differently on the clean face (Mo to 4 Mo; C to 3 Mo (×5); H to 1 Mo (×6); C to 1 Mo (×5); C to 2 Mo), so the two faces' values are of unlike states.", "The two faces' tops are bound in unlike ways, so their difference includes a change of path.", "In RPBE the reactant lies above the free molecule at this structure, so barriers and rates from that state mean little there."], "doubts": ["The barrier to getting through the layer from the gas has no estimate here, and may be what limits this step.", "Some of these results are doubtful; see the notes after them."], "notes_on_the_results": {"doubts": ["In rev-vdW-DF2 1 of 5 starts of Mo(CH2CHCHCH2)3* didn't stay as they were. The lowest of those became MoH(CH2CHCHCH2)(CH2CHCCH2)(CH2CHCHCH)* + H*, 0.19 eV below the given state, which may be short-lived.", "In rev-vdW-DF2 1 of 7 starts of Mo(CH2CHCHCH2)3* on the clean face didn't stay as they were. The lowest of those became Mo(CH2CHCHCH2)2(CH2CHCHCH)* + H*, 3.44 eV above the given state, which may be short-lived."]}, "run_times": ["a search for a fragment's layers with the learned potential PET-MAD (158 atoms): 1,638 s on 16 vCPUs (AMD EPYC).", "anneals by molecular dynamics, and relaxations with a learned potential, and not DFT (132 atoms): 91 s on one shared H100.", "relaxations with a learned potential, and not DFT (132 atoms): 2 s on one shared H100.", "rev-vdW-DF2 relaxation of a slab in our DFT code, 4 runs (132 atoms): 108 to 165 s each on 16 vCPUs (AMD EPYC).", "rev-vdW-DF2 single point on a slab in our DFT code, with a search for lower electronic states, 2 runs (132 atoms): 95 to 400 s each on 16 vCPUs (AMD EPYC).", "a search for a fragment's poses with the learned potential PET-MAD (131 atoms): 1,728 s on 16 vCPUs (Intel Xeon).", "a search for a step's saddles with the learned potential PET-MAD, 4 runs (131 to 163 atoms): 771 to 2,450 s each on 16 vCPUs (AMD EPYC, Intel Xeon).", "a search for a fragment's poses among spectators with the learned potential PET-MAD (163 atoms): 1,557 s on 16 vCPUs (AMD EPYC).", "rev-vdW-DF2 search for a saddle and its ends in our DFT code, with the learned potential PET-MAD choosing the steps, 3 runs (163 atoms): 1,861 to 4,332 s each on 16 vCPUs (AMD EPYC).", "a run of our DFT code that needed more memory, 2 runs (132 to 163 atoms): 294 to 400 s each on 16 vCPUs (AMD EPYC).", "rev-vdW-DF2 single point on a slab in our DFT code, with a search for lower electronic states, 2 runs (132 to 163 atoms): 460 to 569 s each on 32 vCPUs (AMD EPYC, Intel Xeon).", "r²SCAN+rVV10 single point on a slab in our DFT code, with a search for lower electronic states, 2 runs (132 to 163 atoms): 377 to 609 s each on 16 vCPUs (AMD EPYC).", "optB88-vdW single point on a slab in our DFT code, with a search for lower electronic states, 2 runs (132 to 163 atoms): 213 to 215 s each on 16 vCPUs (AMD EPYC, Intel Xeon).", "RPBE single point on a slab in our DFT code, with a search for lower electronic states, 2 runs (132 to 163 atoms): 95 to 140 s each on 16 vCPUs (AMD EPYC).", "rev-vdW-DF2 force constants of an adsorbate by finite differences in our DFT code, 6 runs (163 atoms): 1,269 to 2,563 s each on 16 vCPUs (AMD EPYC, Intel Xeon)."]}